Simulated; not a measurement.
{"formula": "TaV2N", "space_group": "C2/m", "property": "orbital make-up of the electronic states", "method": {"name": "r²SCAN, with Löwdin's projections of the states", "program": "our DFT code", "known_error": "In our tests on 61 crystals, our DFT code and VASP agreed within 0.05 eV on a centre and 1 point on a share nine times in ten, but another choice of orbitals often changes a share by 10 to 60% of itself, and typically moves a centre by 0.1 eV, or by 0.3 for an early metal's d and 0.7 for a metal's p."}, "notes": ["Our DFT code projects the states on free atoms' orbitals, made orthogonal by Löwdin's method, and our own script averages over energy, so counts and shares are approximate.", "A shell's centre is the mean energy of the middle 80% of its filled states, over all its element's atoms, and its marks are the means around their 10% and 90% points. Its count includes its share of the bonds, so a formally empty shell has one too.", "What a shell has below the lowest energy that is counted, as in the 2s bands of N, O and F, is left out, so its count can be short.", "Energies are from the Fermi level, and states are counted down to −12 eV. A shell may have gaps between its marks, so its centre is a mean and needn't be a level. Weight in a distant band can pull a mark far out, and the centre too.", "Densities of states are of both spins, and are converged to about 5%, except beside narrow peaks and in dips. Those at the Fermi level are averaged over about 0.1 eV, so beside a steep edge they take in its tail.", "The rest of the states lies in shells that aren't named, such as most elements' outer s, or in no orbital, as between the atoms. Most metals' empty p shells aren't projected on, so their neighbours' counts and shares take in part of that weight.", "These states are calculated without spin–orbit coupling, which would split Ta 5d."], "structure": {"cell": {"a": 7.96, "b": 4.395, "c": 2.837, "beta": 96.35}, "sites": [["Ta", "2a", 0, 0, 0], ["V", "4i", 0.326, 0, 0.4325], ["N", "2b", 0, 0.5, 0]], "relaxed_in": "r²SCAN", "starting_structure": "a calculated one from the Alexandria database"}, "values": {"filled_shells": {"Ta 5d": {"electrons_per_atom": 3.9, "centre_eV": -2.48, "lower_mark_eV": -5.8, "upper_mark_eV": -0.7}, "V 3d": {"electrons_per_atom": 3.8, "centre_eV": -2.13, "lower_mark_eV": -5.8, "upper_mark_eV": -0.5}, "N 2p": {"electrons_per_atom": 4.1, "centre_eV": -6.32, "lower_mark_eV": -7.5, "upper_mark_eV": -4.2}}, "states_at_the_fermi_level_per_eV_per_atom": 0.51, "mean_states_per_eV_per_atom_in_ranges_from_the_fermi_level": {"−1.5 to 0 eV": 0.7, "−0.3 to 0 eV": 0.48, "0 to 0.3 eV": 0.51, "0 to 1.5 eV": 0.81}, "shares_at_the_fermi_level_percent": {"V 3d": 75, "Ta 5d": 18, "N 2p": 4, "the rest": 4}, "states_at_the_fermi_level_per_eV_per_atom_of_its_element": {"Ta 5d": 0.37, "V 3d": 0.76, "N 2p": 0.076}}, "ground_state": {"method": "r²SCAN", "program": "our DFT code", "energy_above_hull_meV_per_atom": 13, "magnetic_order": "none"}, "notes_on_the_results": {"notes": ["Within 1.5 eV of the Fermi level the density of states, per eV and atom and averaged over about 0.1 eV, is highest (1.24) at +1.40 eV. Within 1.5 eV of the Fermi level it is lowest (0.47) at −0.15 eV."]}, "run_times": {"this_property": ["Our DFT code, r²SCAN single point with density of states (4 atoms, 1,053 k-points, 6,647-point k-mesh for the density of states): 17 s on 16 vCPUs (AMD EPYC)."]}}